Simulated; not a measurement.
{"formula": "Mn2Co2Ir2AlSi", "space_group": "P-4m2", "property": "magnetocrystalline anisotropy and orbital moments", "method": {"name": "r²SCAN with spin–orbit coupling, in the projected form, by second variation, summed by tetrahedra, without the spins' canting", "program": "dft", "known_error": "On 20 ferromagnetic metals in our tests, given their measured structures and orders, it had the measured easy direction for 16 and the anisotropy constant within a factor of two for 10, but another order can reverse its sign. r²SCAN has no unique form for spins that can tilt. On 60 random magnets with small cells, in the DFT code but with smearing, older PAW data and coarser k-meshes, the spin–orbit part in its multicollinear form, which we trust less, differed from the projected form's by a median of 21%, and had the other sign for 6."}, "notes": ["With so heavy an element, second variation can be a third off a self-consistent result.", "The anisotropy is for 0 K, and includes the dipolar energy. We haven't tested the orbital moments against measurements.", "An element's sites are numbered as they come in the structure.", "The remaining notes are on the crystal's structure and ground state.", "r²SCAN puts the magnetic metals Cr, Fe and Co too low in energy beside many of their compounds, so one that has been made can seem unstable, most of all where that element is among its competing phases.", "r²SCAN can give a metal moments that are too large, or that the real one lacks, and can choose the wrong order."], "values": {"anisotropy_constant_MJ_per_m3": -1.1, "anisotropy_energy_meV_per_magnetic_atom": -0.17, "easy_plane_at_right_angles_to": "c", "direction_is_clear_of_the_k_point_error": true, "field_that_turns_it_out_of_the_plane_T": 2.6, "spin_magnetisation_T": 1.05, "orbital_moments_μB": {"spins along c": {"Mn1": 0.057, "Mn2": 0.068, "Co": 0.016, "Ir": -0.048, "Al": 0.003, "Si": 0.003}, "spins along [110]": {"Mn1": 0.058, "Mn2": 0.07, "Co": 0.017, "Ir": -0.052, "Al": 0.005, "Si": 0.002}}}, "structure": {"cell": {"a": 4.133, "c": 5.864}, "sites": [["Mn", "1a", 0, 0, 0], ["Mn", "1c", 0.5, 0.5, 0.5], ["Co", "2g", 0, 0.5, 0.2555], ["Ir", "2g", 0, 0.5, 0.7413], ["Al", "1b", 0.5, 0.5, 0], ["Si", "1d", 0, 0, 0.5]], "relaxed_in": "r²SCAN", "starting_structure": "a calculated one from the Open Quantum Materials Database"}, "ground_state": {"method": "r²SCAN", "program": "dft", "energy_above_hull_meV_per_atom": 37, "magnetic_order": "ferromagnetic"}, "notes_on_the_results": {"notes": ["Spin–orbit coupling is added to the collinear state by second variation. In r²SCAN the spin moments within atomic spheres are Mn1 3.38, Mn2 3.22, Co 1.34, Ir 0.14, Al −0.07, Si −0.05 μB. The magnetic atoms are taken to be those of Mn1, Mn2 and Co.", "The spins lie in the plane at right angles to c. Along c they cost 0.172 meV per magnetic atom more, so K = −1.10 MJ/m³, to within about 0.13 from the k-points and how they are summed. Within the plane, [110] is easier than a by 0.070 meV per magnetic atom.", "In meV per magnetic atom, the energy along [110] less that along c is made of −0.132 from spin–orbit coupling in second variation with smearing, −0.040 from removing the smearing and +0.000 from the dipolar fields between the atoms (without a sample's shape). Half the change in each element's spin–orbit energy is Mn +0.009, Co +0.003, Ir −0.113, Al −0.001, Si +0.001. That splits what two elements cause together equally between them, and would add up to the first part if second order were exact.", "Orbital moments are means over a site's atoms, projected on orthogonalised (Löwdin) atomic orbitals, in second variation, and positive where parallel to the atom's spin.", "As a magnet it has no easy axis, and so no magnetic hardness.", "The dipolar part is summed over the spin density of the run without spin–orbit coupling. It leaves out each atom's field on itself, taking an atom to be all the points that lie nearest to it.", "In its projected form, r²SCAN sees the spin density only along the direction that is being tested, so a tilt of the spins away from that direction has no exchange field. Symmetry lets the spins cant when they lie along some of these directions. The projected form leaves out the energy of that canting, which can exceed the whole anisotropy, and reverse its sign.", "The finest k-mesh has 15,309 points. The directions' energies are summed on it by tetrahedra, which have no smearing but converge more slowly with the k-mesh. The density, the spin and orbital moments and the elements' shares have a Gaussian smearing of 0.1 eV. The PAW data and the cutoff, of 627 eV, are the defaults of the DFT code."]}, "run_times": {"this_property": ["r²SCAN single point (8 atoms, 567 k-points, spin-polarised): 38 s on 4 vCPUs (Intel Xeon).", "NumPy and SciPy, dipolar sum over the spin density: 5 s on 4 vCPUs (Intel Xeon).", "r²SCAN single point with force-theorem magnetic anisotropy, continued from the converged state, 2 runs (8 atoms, 567 k-points, spin-polarised): 6.9 min (4,536-point k-mesh for the non-self-consistent bands) and 15 min (15,309-point k-mesh for the non-self-consistent bands) on 4 vCPUs (Intel Xeon).", "Together these used 92 vCPU-minutes."]}}